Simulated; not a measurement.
{"formula": "ScCu2Zn9", "space_group": "I4_1/amd", "property": "plasma frequency and Fermi velocity", "method": {"name": "r²SCAN", "program": "The DFT code and BoltzTraP2 26.3.1", "known_error": "In our tests on 28 metals, its plasma frequencies missed the measured ones by 13% in the median and were mostly too high, most of all in the magnets Fe and FeSn, at 1.7 and 2.6 times the measured."}, "notes": ["BoltzTraP2 interpolated the bands from 430 irreducible k-points. The sums over the Fermi surface are at 300 K, without spin–orbit coupling. The plasma frequency is Drude's, unscreened. All electrons are taken to have one mean free path λ, which isn't calculated. Correlations that make electrons heavier are left out."], "structure": {"origin_choice": 2, "cell": {"a": 10.257, "c": 6.544}, "sites": [["Sc", "4a", 0, 0.75, 0.125], ["Cu", "8d", 0, 0, 0.5], ["Zn", "4b", 0, 0.25, 0.375], ["Zn", "32i", 0.1209, 0.0471, 0.1792]], "relaxed_in": "r²SCAN", "starting_structure": "a calculated one from the Alexandria database"}, "values": {"plasma_frequency_eV": 4.17, "rms_fermi_velocity_1e5_m_per_s": 6.36, "resistivity_times_mean_free_path_1e-16_ohm_m2": 19.6, "lowest_plasma_frequency_eV": 3.7, "highest_plasma_frequency_eV": 4.39, "resistivity_times_mean_free_path_along_best_axis_1e-16_ohm_m2": 17.9, "resistivity_times_mean_free_path_along_worst_axis_1e-16_ohm_m2": 24.3}, "ground_state": {"method": "r²SCAN", "program": "dft", "energy_above_hull_meV_per_atom": 3, "magnetic_order": "none"}, "notes_on_the_results": {"notes": ["The plasma frequency is 4.39 eV in the ab plane and 3.70 along c, with a root mean square of 4.17. On their own k-mesh, these sums have 0.24 states per eV and atom at the Fermi level.", "The resistivity times λ is 17.9 × 10⁻¹⁶ Ω m² in the ab plane and 24.3 along c, with a harmonic mean of 19.6."]}, "run_times": {"this_property": ["r²SCAN single point with band energies, 7 runs (24 atoms, 160 k-points): from 10 s (bands at 36 k-points) to 91 s (bands at 320 k-points) on 16 vCPUs, summing to 5.4 min.", "BoltzTraP2, band interpolation and Boltzmann transport, 4 runs (24 atoms, 11 bands): from 5 s (36 irreducible k-points) to 10 s (430 irreducible k-points) on 4 vCPUs (AMD EPYC), summing to 30 s.", "Together these used 88 vCPU-minutes."]}}